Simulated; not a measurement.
{"material": "GaN with In on 16.7% of the cation sites, as a (0001) film at +1% biaxial strain", "series": ["GaN with 8 X on cation sites, in a cell of 48 formula units, as a film at +1% strain: the element X changes", "GaN with n In on cation sites, in a cell of 48 formula units, as a film at +1% strain: the number n changes", "GaN with 8 In on cation sites, in a cell of 48 formula units, as a film: the strain changes"], "method": "Plane-wave PAW DFT in our DFT code, with static nuclei, in a neutral periodic cell of 48 formula units, Ga40In8N48. Structures were searched with the learned potential PET-MAD, which also proposed the steps, and relaxed on r²SCAN+rVV10's forces at the k-point (¼, ¼, ¼). Values in r²SCAN, PBEsol and LDA are each relaxed again in that functional, on its own lattice, and HSE06's are single points on the r²SCAN+rVV10 structures. Energies, gaps and charges are taken on four k-points that include Γ, after a search for lower electronic states, which also tries spin in the main method, and in the others if the gap is narrow. A gap is between the last filled and the first empty level there, a defect's included. The smooth cutoff is centred at 570 eV, or 510 eV in HSE06. The film is a bulk cell with no surfaces, whose plane is held at this strain from the same composition's stress-free wurtzite phase (positive is tensile). Its height is free. The cations are in one fixed quasi-random arrangement. Coordinations are Hoppe's effective ones, with their weighted bond lengths. The layered structure is the wurtzite's own cell, relaxed with each column's mean buckling held at zero, so it needn't be a minimum. Two cells' levels are lined up by the mean electrostatic potential at their N atoms. There is no vibrational, surface or interface energy.", "known_errors": ["The checks against measurements give mean differences, for r²SCAN+rVV10 unless another method is named. Our marks were set beforehand. A value's is in brackets, and changes between compositions or stresses have to be within 50% of their size, with 80% going the right way.", "The lattice constant a, against AlScN and GaScN films: 0.8% off on 13 values (mark 1%); the changes are 31% off; 9 of 9 go the right way. This met our marks.", "The ratio c/a, against AlScN, AlBN, GaScN and ZnMgO films: 0.9% off on 20 values (mark 1.5%); the changes are 33% off; 12 of 12 go the right way. This met our marks.", "The HSE06 gap, against AlScN, AlBN, AlYN and ZnMgO films: 12% off on 13 values (mark 10%); the changes are 39% off; 7 of 8 go the right way. This missed our marks.", "The dopant's share past which rock salt is lower than wurtzite, against where it first appears in films: 33% off on 4 values (mark 25%). This missed our marks. It's 49% against 35 to 40% in AlScN, 37% against 58% in ZnMgO, and 19% against 30% in AlCrN.", "Other dopants weren't checked, nor the effects of vacancies or strain.", "VASP's r²SCAN+rVV10 differs by 1% on 7 energies (of 339 meV per formula unit on average).", "In undoped crystals, on 33 energies (of 350 meV per formula unit on average), the differences from the RPA are 3% for r²SCAN+rVV10, 5% for r²SCAN, 9% for PBEsol, 6% for LDA and 4% for HSE06.", "A doped cell's stress-free phases are searched twice, the second time harder. So a lower form may remain.", "Another quasi-random arrangement of the dopants changed 36 energies between phases by 5% on average, and 27 meV per formula unit at most."], "energy_over_the_wurtzite_phase_meV_per_formula_unit": {"layered hexagonal (held flat)": {"r²SCAN+rVV10": 503.6, "r²SCAN": 498.4, "PBEsol": 481.8, "LDA": 505.5, "HSE06": 506.6, "methods_agree_on_the_sign": "yes"}}, "lowest_of_these": {"r²SCAN+rVV10": "wurtzite", "r²SCAN": "wurtzite", "PBEsol": "wurtzite", "LDA": "wurtzite", "HSE06": "wurtzite"}, "changes": {"from": "GaN with In on 16.7% of the cation sites, as a (0001) film at 0% biaxial strain", "the layered hexagonal (held flat) phase's energy over the wurtzite phase's, in meV per formula unit": {"r²SCAN+rVV10": -48.7, "r²SCAN": -43.7, "PBEsol": -45.2, "LDA": -49.0, "HSE06": -44.8, "methods_agree_on_the_sign": "yes"}, "the wurtzite phase's gap, in eV": {"r²SCAN+rVV10": -0.06, "r²SCAN": -0.06, "PBEsol": -0.04, "LDA": -0.04, "HSE06": -0.07, "methods_agree_on_the_sign": "yes"}, "the wurtzite phase's last filled and first empty levels, in eV": {"HSE06": [0.0, -0.07]}}, "phases": {"wurtzite": {"search": "PET-MAD relaxed 17 starts, of which 17 kept this phase, and r²SCAN+rVV10 refined 1.", "r²SCAN+rVV10": {"a_A": 3.269, "c_A": 5.231, "c_over_a": 1.6, "mean_u": 0.38, "least_and_most_buckling_of_a_column_A": [0.46, 0.69], "volume_per_cation_site_A3": 24.2, "by_element": {"Ga": {"coordination": 4.0, "bond_A": 1.962, "bader_charge_e": 1.66}, "In": {"coordination": 4.0, "bond_A": 2.13, "bader_charge_e": 1.57}, "N": {"coordination": 3.9, "bond_A": 1.98, "bader_charge_e": -1.64}}, "mean_stress_in_the_plane_GPa": 3.9}, "r²SCAN": {"a_A": 3.276, "c_A": 5.243}, "PBEsol": {"a_A": 3.273, "c_A": 5.243}, "LDA": {"a_A": 3.243, "c_A": 5.197}, "gap_eV": {"r²SCAN+rVV10": 1.72, "r²SCAN": 1.71, "PBEsol": 1.3, "LDA": 1.5, "HSE06": 2.56}}, "layered hexagonal (held flat)": {"r²SCAN+rVV10": {"a_A": 3.269, "c_A": 5.057, "c_over_a": 1.547, "mean_u": 0.5, "least_and_most_buckling_of_a_column_A": [0.0, 0.0], "volume_per_cation_site_A3": 23.4, "by_element": {"Ga": {"coordination": 3.1, "bond_A": 1.869, "bader_charge_e": 1.69}, "In": {"coordination": 3.7, "bond_A": 2.087, "bader_charge_e": 1.65}, "N": {"coordination": 3.0, "bond_A": 1.886, "bader_charge_e": -1.68}}, "mean_stress_in_the_plane_GPa": -12.4}, "r²SCAN": {"a_A": 3.276, "c_A": 5.119}, "PBEsol": {"a_A": 3.273, "c_A": 5.083}, "LDA": {"a_A": 3.243, "c_A": 5.026}, "gap_eV": {"r²SCAN+rVV10": 1.83, "r²SCAN": 1.78, "PBEsol": 1.37, "LDA": 1.63, "HSE06": 2.65}, "last_filled_and_first_empty_levels'_shifts_from_the_wurtzite_phase_eV": {"HSE06": [0.14, 0.23]}}}, "r²SCAN+rVV10_structure_of_the_wurtzite_phase": {"cell_A": [[9.806, 0.0, 0.0], [0.0, 11.323, 0.0], [0.0, 0.0, 10.463]], "fractional_positions": {"Ga": "0.0015 0.0005 0.9996; 0.1647 0.2482 0.9994; 0.9996 0.1635 0.2491; 0.1628 0.4116 0.2474; 0.9961 0.0006 0.4997; 0.1615 0.2499 0.4995; 0.9988 0.1664 0.7495; 0.1609 0.4119 0.7532; 0.0030 0.5017 0.9973; 0.1621 0.7524 0.0009; 0.0019 0.6703 0.2499; 0.1618 0.9203 0.2469; 0.9976 0.5000 0.5037; 0.1587 0.7544 0.5006; 0.9978 0.6671 0.7498; 0.1609 0.9202 0.7532; 0.3301 0.9999 0.0004; 0.4995 0.2500 0.0031; 0.3308 0.1691 0.2467; 0.5019 0.4081 0.2481; 0.5036 0.2468 0.4964; 0.3310 0.1639 0.7524; 0.3303 0.4952 0.0057; 0.4993 0.7511 0.9979; 0.5009 0.9223 0.2510; 0.5062 0.7537 0.5051; 0.5010 0.9195 0.7504; 0.8345 0.2508 0.9964; 0.6687 0.1635 0.2530; 0.6720 0.9990 0.5006; 0.8343 0.2489 0.5034; 0.6687 0.1652 0.7466; 0.8372 0.4175 0.7513; 0.6660 0.5001 0.9978; 0.8392 0.7493 0.9974; 0.8377 0.9181 0.2525; 0.6720 0.4998 0.5051; 0.8355 0.7497 0.5034; 0.6728 0.6704 0.7514; 0.8375 0.9160 0.7472", "In": "0.3315 0.0014 0.4977; 0.5024 0.4102 0.7510; 0.3309 0.6693 0.2462; 0.3311 0.4969 0.4931; 0.3297 0.6707 0.7520; 0.6685 0.0004 0.9984; 0.8369 0.4140 0.2490; 0.6688 0.6701 0.2498", "N": "0.9989 0.0020 0.1872; 0.1627 0.2474 0.1868; 0.9975 0.1651 0.4385; 0.1488 0.4102 0.4333; 0.9990 0.0032 0.6876; 0.1650 0.2473 0.6890; 0.9995 0.1658 0.9373; 0.1653 0.4135 0.9409; 0.0125 0.5084 0.1833; 0.1542 0.7597 0.1855; 0.9984 0.6645 0.4391; 0.1515 0.9142 0.4329; 0.0012 0.5006 0.6918; 0.1510 0.7598 0.6869; 0.0020 0.6654 0.9365; 0.1653 0.9177 0.9408; 0.3315 0.0025 0.1914; 0.5022 0.2431 0.1903; 0.3312 0.1811 0.4330; 0.5165 0.4107 0.4368; 0.3302 0.9981 0.7015; 0.4990 0.2328 0.6824; 0.3329 0.1672 0.9413; 0.4978 0.4161 0.9534; 0.3328 0.4849 0.1940; 0.5008 0.7663 0.1808; 0.3331 0.6825 0.4521; 0.5132 0.9138 0.4374; 0.3197 0.4923 0.6946; 0.5129 0.7569 0.6907; 0.3302 0.6641 0.9584; 0.4876 0.9127 0.9353; 0.6699 0.9995 0.2017; 0.8337 0.2362 0.1832; 0.6705 0.1648 0.4410; 0.8343 0.4152 0.4528; 0.6703 0.9992 0.6910; 0.8339 0.2509 0.6910; 0.6658 0.1797 0.9326; 0.8354 0.4183 0.9409; 0.6558 0.4944 0.1816; 0.8465 0.7575 0.1840; 0.6688 0.6655 0.4532; 0.8346 0.9143 0.4411; 0.6787 0.5063 0.6914; 0.8361 0.7513 0.6902; 0.6681 0.6680 0.9407; 0.8469 0.9110 0.9331"}}, "run_times": ["one phase's search with PET-MAD, and its r²SCAN+rVV10 relaxations in our DFT code, 2 runs (96 atoms): 154 to 179 s each on 4 vCPUs (AMD EPYC).", "one phase's r²SCAN+rVV10 relaxations in our DFT code as a clamped film, with starts and steps from PET-MAD (96 atoms): 475 s on 8 vCPUs (Intel Xeon).", "one route's r²SCAN+rVV10 relaxations and elastic bands in our DFT code, with starts and steps from PET-MAD (96 atoms): 986 s on 8 vCPUs (AMD EPYC 9755).", "r²SCAN+rVV10 single points in our DFT code, with a search for lower electronic states and Bader charges (96 atoms): 569 s on 8 vCPUs (AMD EPYC 9755).", "the phases, bands and saddle relaxed again in r²SCAN, in our DFT code, with steps from PET-MAD (96 atoms): 525 s on 8 vCPUs (AMD EPYC 9755).", "r²SCAN single points in our DFT code, with a search for lower electronic states (96 atoms): 94 s on 8 vCPUs (AMD EPYC 9755).", "the phases, bands and saddle relaxed again in PBEsol, in our DFT code, with steps from PET-MAD (96 atoms): 492 s on 8 vCPUs (AMD EPYC 9755).", "PBEsol single points in our DFT code, with a search for lower electronic states (96 atoms): 92 s on 8 vCPUs (AMD EPYC 9755).", "the phases, bands and saddle relaxed again in LDA, in our DFT code, with steps from PET-MAD (96 atoms): 349 s on 8 vCPUs (AMD EPYC 9755).", "LDA single points in our DFT code, with a search for lower electronic states (96 atoms): 87 s on 8 vCPUs (Intel Xeon 6975P-C).", "HSE06 single points in our DFT code, with a search for lower electronic states (96 atoms): 30 s on one H100."]}